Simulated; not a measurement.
{"property": "local vibrational modes of a defect", "host": "bulk hexagonal BN", "formula": "BN", "defect": "Mg on a site of B paired with an interstitial H", "symbol": "Mg_B–H_i", "charge": "+1", "space_group_of_the_host": "P6_3/mmc", "series": ["Local modes of an interstitial H paired with another defect, in bulk hexagonal BN", "Local modes of Mg_B–H_i in bulk hexagonal BN, by charge", "Local modes of Mg_B–H_i(+1) across hosts"], "method": "Every value is calculated by DFT, and not measured, in the plane-wave PAW program VASP 6.6.1, and is in the meta-GGA r²SCAN unless it's under another method's name. The cell has 96 sites, on the measured lattice (Wyckoff, Crystal Structures, volume 1, 1963), with one mean-value k-point, a cutoff of 500 eV and the PAW files B_GW, H_GW, Mg and N_GW_new. Its charge has a uniform background, and its forces no correction for that. Each run began with a rough one in PBEsol, from neutral atoms, whose mismatch in charge can set off a BRMIX warning there. The form and spin that it starts from were the lowest at this charge in HSE06, in a search of many sites, shapes and spins in our DFT code, on an earlier build, in which this charge is stable for some Fermi levels. That leaves out states whose carrier spreads into the host's bands. Such a search misses a lower form in about 4% of cases. r²SCAN relaxed that start, and moved the light atom (H#1) by ±0.02 Å along three axes. The other force constants began as the perfect supercell's in r²SCAN, with guessed springs for new bonds. Those that a local mode needs were then calculated, by further moves along it, until at least 95% of it lay along calculated moves. That analysis is by our own code. To compare methods, the screened hybrid HSE06 and the GGAs PBEsol and RPBE were each set to relax the defect in that cell, and to move it there along the highest of those modes, up to three (only the highest of a degenerate set), allowing for a small change in their shape. All keep that one lattice. Each method's own would change its values. A stretch's anharmonic levels solve Schrödinger's equation on r²SCAN's curve along that mode alone. That leaves out its coupling to bends, rotation and the neighbours' own motion, which matters most for H between two atoms or in a strong hydrogen bond. There is no dispersion term, spin–orbit coupling, temperature or zero-point expansion of the lattice.", "lab_check": "For modes of H, r²SCAN passed a check against 43 measured lines, mostly stretches, in Si, Ge, III–V and II–VI compounds and oxides. Taking the anharmonic fundamental where one is given, it was 3.3% off on average and 12% at worst, and its changes between defects in one host were 15% off, with the right sign in all 61 that were over 3%. Ten of those stretches have only a harmonic value, which was 5% too high on average. With the same anharmonic shifts, HSE06 was about 4% off (mostly too high), PBEsol 6% (mostly too low) and RPBE 3%. Over both H and heavier atoms, 45 isotope shifts were 4.6% off. Most of the measured lines were read in abstracts, reviews and tables, and no mode in a gap of the host's bands was among them.", "known_error": "In 95 defects in oxides, nitrides and other crystals with wide gaps, a cell of about twice this size changed local modes by 0.5% on average and 2.6% at most, but for one that relaxed otherwise. A 2×2×2 k-mesh changed those of about 120 defects by 0.2% on average and 3% at most. Harder PAW files at 950 eV changed 115 defects' modes by 0.5% on average and 7% at most. Moving every atom changed three defects' by at most 0.2%. A mode near a band's edge can count as local in one cell and not in another, and one can be missed if it's weakly localised, above all in a gap, or if it lies mostly on a displaced neighbour. Under 1,000 cm⁻¹ HSE06's values, which come from its forces, are now and then rough. ", "definitions": "A local mode here lies outside the perfect crystal's phonon bands (over 1% above their top, or in a gap and 2.5% clear of them), and has at least 30% of its kinetic energy on the light atoms and their neighbours. The defect's other atoms may have modes of their own, which are given apart, and only where they were calculated and lie over 2% above the bands. The point group is that of the atoms within about 3 Å of the defect, to 0.05 Å. Modes that it makes degenerate are given as one, at their mean, since the cell's shape and its k-points can split them, and can lower the point group too. Wavenumbers are harmonic unless they're called anharmonic, and are for each element's commonest isotope. Whether a mode shows in infrared absorption or Raman scattering isn't calculated. A light atom's force constants and own wavenumbers are with every other atom held, along its three principal axes, and aren't lines of a spectrum. Its quartiles are those of the wavenumbers among which its kinetic energy along that axis is shared once all atoms move. Inside the host's bands these are rough, since they rest mostly on the perfect crystal's force constants, and are no sharp lines. A small v is a vacancy.", "structure_in_r²SCAN": {"shape": "One Mg lies between the sites, with 4 N at 1.97 to 2.12 Å and 1 H at 2.13 Å. One H lies between the sites, with 1 N at 1.02 Å. A 3-fold site of B is empty, 1.27 Å from the Mg and 1.05 Å from the H. Those two atoms are 2.13 Å apart.", "point_group": "C1, but within 0.15 Å of Cs", "atoms_Å": {"H#1": "0.000 0.000 0.000", "N#2": "0.007 0.878 0.512", "Mg#3": "-0.013 -0.545 2.059", "N#4": "-1.327 -1.479 0.924", "N#5": "1.354 -1.482 0.968"}, "largest_force_left_eV/Å": 0.008}, "electrons_in_r²SCAN": {"net_spin_μB": 1, "moments_in_the_atoms'_spheres_μB": {"N#4": 0.28, "N#5": 0.36}, "least_gap_within_one_spin_at_the_k_point_eV": 0.72, "energies_of_other_net_spins_above_it_unrelaxed_eV": {"3 μB": 4.83}}, "top_of_the_host's_phonon_bands_in_r²SCAN": "1541 cm⁻¹, from the force constants of a perfect cell of 168 sites. Those lack the long-range field of the longest longitudinal optical waves, which may lie higher, or in a gap. Without that field a gap among the optical bands can also close, and a mode in it then isn't listed.", "local_modes": [{"r²SCAN_wavenumber_cm⁻¹": 3431, "degeneracy": 1, "lies": "123% above the host's phonon bands", "motion": "It mainly stretches N#2–H#1.", "shares_of_its_kinetic_energy": {"H#1": 0.93, "N#2": 0.07}, "moves_for_a_longest_of_1": {"H#1": "0.00 -0.86 -0.51", "N#2": "0.00 0.06 0.03"}, "changes_of_bonds_with_those_moves": {"H#1–N#2": 1.07, "H#1–Mg#3": 0.27}, "direction_of_H#1's_move": "59° from the c axis", "isotopes_in_r²SCAN": [{"change": "D in place of H at H#1", "wavenumber_cm⁻¹": 2509, "shift_cm⁻¹": -922.1, "ratio_of_H's_to_D's": 1.368}, {"change": "¹⁵N in place of ¹⁴N at N#2", "wavenumber_cm⁻¹": 3423, "shift_cm⁻¹": -7.4}], "anharmonic_in_r²SCAN": {"fundamental_cm⁻¹": 3275, "change_from_the_harmonic_%": -4.5, "first_overtone_cm⁻¹": 6391, "fundamental_with_D_cm⁻¹": 2426, "ratio_of_H's_to_D's": 1.35, "change_in_N#2–H#1_in_Å_and_energy_in_eV": ["-0.260 2.623", "-0.130 0.465", "0.000 0.000", "0.130 0.262", "0.260 0.810", "0.390 1.427"]}, "by_method_cm⁻¹": {"r²SCAN": 3431, "HSE06": 3446, "PBEsol": 3299, "RPBE": 3399}, "methods'_range_as_%_of_their_mean": 4.3}], "light_atoms_in_r²SCAN": [{"atom": "H#1", "neighbours_Å": {"N#2": 1.017, "Mg#3": 2.13}, "angle_between_them_°": 75, "nearest_N_O_or_F_that_it_faces": "N#4, at 2.19 Å from it and 2.74 Å from N#2, with an angle of 112° at the H", "principal_axes": [{"axis": "0.00 -0.86 -0.51", "force_constant_eV/Å²": 40.9, "own_wavenumber_cm⁻¹": 3321, "quartiles_cm⁻¹": [3430, 3430, 3430]}, {"axis": "1.00 -0.02 0.03", "force_constant_eV/Å²": 5.25, "own_wavenumber_cm⁻¹": 1190, "quartiles_cm⁻¹": [1070, 1200, 1320]}, {"axis": "-0.03 -0.51 0.86", "force_constant_eV/Å²": 3.26, "own_wavenumber_cm⁻¹": 938, "quartiles_cm⁻¹": [940, 940, 940]}], "harmonic_zero_point_energy_saved_by_D_meV": 96}], "bonds_by_method_Å": {"H#1–N#2": {"r²SCAN": 1.017, "HSE06": 1.017, "PBEsol": 1.031, "RPBE": 1.021}, "H#1···N#4": {"r²SCAN": 2.192, "HSE06": 2.124, "PBEsol": 2.172, "RPBE": 2.195}}, "host_crystal": {"primitive_cell_Å": ["2.5040 0.0000 0.0000", "-1.2520 2.1685 0.0000", "0.0000 0.0000 6.6610"], "supercell_matrices": {"96 sites": [[3, 0, 1], [-3, 0, 1], [-2, -4, -1]]}}, "run_times": ["r²SCAN relaxation, force constants and local modes, in VASP, in the small cell (97 atoms): 1,902 s on 16 vCPUs (AMD EPYC).", "HSE06 relaxation and displacements, in VASP, in the small cell (97 atoms): 2,152 s on 32 vCPUs (AMD EPYC).", "PBEsol relaxation and displacements, in VASP, in the small cell (97 atoms): 463 s on 16 vCPUs (AMD EPYC).", "RPBE relaxation and displacements, in VASP, in the small cell (97 atoms): 522 s on 16 vCPUs (AMD EPYC).", "r²SCAN single point at another spin, in VASP, in the small cell (97 atoms): 109 s on 16 vCPUs (AMD EPYC)."]}